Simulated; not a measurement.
{"formula": "NaMgBr3", "space_group": "P-6c2", "property": "relaxed structure and formation energy", "method": {"name": "r²SCAN+rVV10", "program": "dft"}, "notes": ["A learned potential took the relaxation's first steps, and DFT finished it. No distortion of lower symmetry was looked for, except any that an order of spins or orbitals brings, so the crystal may be unstable against one.", "The hull is built from a list of measured and predicted phases of these elements, in the same method. Most of those were relaxed by a learned potential and then loosely by DFT, which in a few left the potential's cell as it was.", "The formation energy is relative to bcc Na, hcp Mg and solid Br₂.", "The gap of a halide in r²SCAN+rVV10 is typically 25 to 35% too narrow, by our tests."], "structure": {"cell": {"a": 6.811, "c": 6.675}, "sites": [["Na", "2a", 0, 0, 0], ["Mg", "2c", "1/3", "2/3", 0], ["Br", "6k", 0.0207, 0.3623, 0.25]], "relaxed_in": "r²SCAN+rVV10", "before_relaxation": {"source": "a calculated one from the Alexandria database", "space_group": "P-6c2", "cell": {"a": 7.073, "c": 6.811}, "sites": [["Na", "2a", 0, 0, 0], ["Mg", "2c", "1/3", "2/3", 0], ["Br", "6k", 0.0364, 0.3661, 0.25]]}}, "values": {"formation_energy_eV_per_atom": -1.686, "energy_above_hull_meV_per_atom": 60, "cohesive_energy_eV_per_atom": 3.16, "band_gap_eV": 4.92, "gap_is_direct": false, "least_direct_gap_eV": 4.95, "density_g_per_cm3": 3.55, "volume_Å3_per_atom": 26.82, "magnetic_order": "none", "dimensions_of_bonding": 3, "is_polar": false, "nearest_neighbours_Å": {"Mg–Br": 2.68, "Na–Br": 2.92}, "neighbours": {"Na": "6 Br at 2.92 Å [NaBr₆ octahedron, angles 86 to 93°]", "Mg": "6 Br at 2.68 Å [MgBr₆ octahedron, angles 85 to 96°]", "Br": "2 Mg at 2.68 Å and 2 Na at 2.92 Å"}, "shortest_distances_of_other_pairs_Å": {"Na–Na": 3.34, "Mg–Mg": 3.34, "Na–Mg": 3.93}, "lowest_mixture_of_other_formulas": [{"formula": "MgBr2", "space_group": "P-3m1", "share_of_atoms": 0.6, "formation_energy_eV_per_atom": -1.71, "structure_is_from": "the Materials Project"}, {"formula": "NaBr", "space_group": "Fm-3m", "share_of_atoms": 0.4, "formation_energy_eV_per_atom": -1.8, "structure_is_from": "the Materials Project"}], "energy_above_that_mixture_meV_per_atom": 60}, "notes_on_the_results": {"notes": ["Through its 6 Br, Na shares faces with 2 Na, edges with 3 Mg, and corners with 6 Mg. Through its 6 Br, Mg shares faces with 2 Mg, edges with 3 Na, and corners with 6 Na.", "Another structure of this formula, one built by analogy with a form of CsMgBr₃, in space group P6_3/mmc, lies 100 meV per atom above the crystal.", "No moments survive from a start with parallel spins.", "The band gap is indirect, from K to Γ. The least direct gap lies at Γ."], "on_the_method": {"known_error": "On compounds with a large volume per atom in our tests, it missed measured formation enthalpies by 0.06 eV per atom and volumes by 1.7% on average. Its competing phases and elements may have used any of our builds. Put on one zero, their energies agreed within 0.13 meV per atom in nine of ten, but about one magnetic run in fifty ended in another state."}}, "run_times": {"relaxation_and_ground_state": ["The learned potential PET-MAD, first guess at the structure, which DFT may not use (10 atoms): 11 s on 4 vCPUs (AMD EPYC).", "r²SCAN+rVV10 single point, 2 runs (10 atoms): 17 s (4×4×4 k-mesh, spin-polarised) and 20 s (6×6×6 k-mesh) on 4 vCPUs (Intel Xeon).", "r²SCAN+rVV10 relaxation (10 atoms, 4×4×4 k-mesh, 6 steps): 27 s on 4 vCPUs (Intel Xeon).", "r²SCAN+rVV10 single point with band energies, 2 runs (10 atoms, 4×4×4 k-mesh): 15 s (bands at 6 k-points) and 25 s (bands at 29 k-points) on 4 vCPUs (Intel Xeon).", "Together these used 7.7 vCPU-minutes."]}}